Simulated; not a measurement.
{"film": "amorphous In–Ga–Zn oxide (In:Ga:Zn = 1:3:2)", "defect": "one H in an oxygen vacancy", "method": "Plane-wave PAW DFT in VASP 6.6.1, with the potentials In_d, Ga_d_GW, Zn, O and H, at 450 eV, in a periodic amorphous cell of about 72 metal atoms, made self-consistent at the one k-point (¼, ¼, ¼). Each run begins with a rough one in PBEsol, which in a charged cell gives a BRMIX warning, as it starts from neutral atoms. Every run is a single point at a structure that r²SCAN relaxed in our DFT code, in a cell that a learned potential had quenched. A defect's structure is a minimum from a search about one site. It needn't be the lowest there, nor its charge the stable one. The cell has one defect for about 100 O, and a uniform background cancels any charge. Its O are matched to the perfect film's by the least movement, which also names any vacant site, and a distance from the defect is from the nearest of that site and its H. r²SCAN and LAK are meta-GGAs, and HSE06 is a screened hybrid. A shift is a core electron's binding energy, as XPS sees it, less its element's mean in the perfect cell. An initial-state shift has no hole, and is that of the depth of r²SCAN's 1s level, for the metals too. A shift with the hole comes from the cost in total energy of taking an electron from one atom's O 1s, In 3d, Ga 2p or Zn 2p shell and out of the cell, while the valence electrons relax, without spin, and the atoms and the other core electrons are held. That cost less the 1s level's depth is set against its mean over eight O, or two atoms of that metal, drawn at random from the perfect cell, and the difference is added to the initial-state shift. A defect's cell is aligned with the perfect one on the levels of the half of the atoms that lie furthest from the defect. The atoms described are any hydroxyl's O, the nearest metal to any H on metal and, where electrons are trapped, the nearby metal or pair of metals whose spheres gain most s electrons in r²SCAN. Beside an H, those must also match the metals that hold the electrons in our DFT code. If that leaves no O or no metal, the most changed one is added, which is that within 4 Å whose 1s level the defect moves most, up or down. In, Ga and Zn count as bonded to O within 2.65, 2.35 and 2.5 Å, and to H within 2.45, 2.2 and 2.25, and H to O within 1.3.", "film's_making": "The film is modelled by 8 cubic, periodic and stoichiometric cells of 168 atoms, with no surface and no hydrogen of their own. A learned potential cooled each from a melt, at 10 K/ps from 1,900 to 700 K, at no pressure. r²SCAN relaxed the cells to zero pressure, though a cube keeps a shear stress of about 1 GPa, and aged them: it put a vacancy (neutral, and +2) or a proton at each O, or a hydride beside each metal atom, relaxed, undid that and relaxed again, and kept any form that was over 0.04 eV lower with no O–O or metal–metal bond. A wider search can still find lower ones. A sputtered or ALD film isn't made so, and its structure may differ.", "known_errors": "An initial-state shift can have the wrong sign beside a defect: in our first 450 or so defects, r²SCAN's hole added 0.4 to 1.0 eV at a hydroxyl, and took 0.3 to 1.0 eV from a metal with trapped electrons, 0.2 ± 0.1 from a hydride's metal and 0.1 ± 0.2 from an O beside a vacancy. Beside a charged defect that was alone, with no free carriers, the shifts would be roughly 0.2 eV higher for each positive charge and lower for each negative one, which can be 100% of them, and that isn't added. The few drawn atoms leave the zero of the shifts with a hole unsure by about 0.04 eV, or 8% of a shift of 0.5 eV. In five defects' cells, a cutoff of 600 eV or four k-points moved r²SCAN's shifts by at most 0.01 eV, or 2% of their mean size. Between gases, such shifts were within about 5% of those of PySCF with all electrons, though each metal had only two or three gases. No larger cell was tried, and no second code has repeated a film.", "lab_check": "Against hydroxyls' measured O 1s shifts in eight crystalline hydroxides and oxyhydroxides, r²SCAN's were 14% (0.16 eV) off on average, mostly too small, which passes our bar of 25%. LAK's and HSE06's were 12% off. In amorphous InGaZnO₄, ZnGa₂O₄ and ZnAl₂O₄, seven separations of O 1s from a metal's line, less the same in that metal's own oxide, were 92% (0.23 eV) off in r²SCAN, which misses that bar, though the sources themselves scatter by 0.1 to 0.3 eV. The shifts of metal–metal bonds in GaSe and InSe had the right sign and were 33% too small, but are too few for a test. No shift at a vacancy or a hydride was checked.", "series": "XPS shifts: single H atoms in oxygen vacancies in amorphous In–Ga–Zn oxide (In:Ga:Zn = 1:3:2)", "cell": {"name": "cell 5, site 78", "atoms_with_no_defect": "In12 Ga36 Zn24 O96", "side_Å": 12.89, "film's_density_g/cm³": 5.48}, "charge": "−1", "hydrogen_is": "H on metal", "metals_about_the_vacant_site_in_the_perfect_film": "InGaZn2", "atoms_within_4_Å_of_the_defect_or_described_below,_by_their_numbers_in_this_cell,_xyz_in_Å": "the vacant site: -0.49 -0.11 1.61; H 167: 0.00 0.00 0.00; Zn 61: -1.37 -0.91 0.85; Ga 28: -1.27 1.18 2.22; In 2: 1.59 0.75 0.71; Zn 69: 0.80 -1.60 2.83; Ga 35: 0.81 -2.03 -0.90; O 166: -0.49 -2.48 1.66; O 144: -1.00 -1.91 -1.00; O 96: 0.05 2.25 1.19; O 155: 2.15 -1.24 0.09; O 145: 1.89 0.03 2.73; O 107: 2.21 1.29 -1.33; O 88: -0.52 1.79 3.96; O 136: -3.40 -1.25 1.11; O 147: -0.09 -1.17 4.65; O 142: 1.39 -1.35 -2.60; O 157: -2.46 2.47 1.23; O 135: -0.37 2.77 -1.74; Ga 23: -1.19 3.20 -0.09; Zn 52: -2.06 -1.47 4.43; Ga 45: 2.66 -0.03 -2.51; O 148: -3.37 -0.08 3.90; Ga 40: 0.11 0.62 5.24; Ga 31: 1.25 2.51 -2.62; Zn 48: -1.98 -3.68 2.01; O 137: 2.78 2.53 0.98; O 82: 2.06 -3.10 2.08", "about_this_form": ["In r²SCAN this form's highest filled level lies over the conduction edge or within 0.3 eV of it, so in a larger cell the band may take its electrons.", "Its H is bonded as at charge +1, and metals nearby trap the two further electrons. Except in Ga-rich films with no In, such forms nearly always lie over their site's form at +1 in HSE06, even with the Fermi level at the conduction edge."], "atoms": [{"line": "O 1s of atom 157", "is": "the most changed O within 4 Å", "neighbours_(and_how_many_O_each_metal_has)": "Ga at 1.98 Å (5 O), Zn at 1.98 Å (4 O), Ga at 2.02 Å (3 O), Zn at 2.05 Å (4 O)", "from_the_defect_Å": 3.27, "in_the_perfect_film": "Ga at 1.87 Å (4 O), Zn at 2.03 Å (4 O), Ga at 2.08 Å (5 O), Zn at 2.11 Å (4 O)", "moved_from_there_Å": 0.09, "initial-state_shift_in_r²SCAN_eV": 0.32, "of_which_the_change_from_the_perfect_film_eV": -0.61, "shift_with_the_hole_eV": {"r²SCAN": 0.09, "LAK": 0.07, "HSE06": 0.08}}, {"line": "Zn 2p of atom 61", "is": "the nearest metal to an H on metal", "neighbours": "O at 1.98, 2.07 and 2.14 Å; H at 1.86 Å; nearest metal Ga at 2.50 Å", "from_the_defect_Å": 1.41, "in_the_perfect_film": "O at 1.93, 1.94, 1.94 and 1.94 Å; nearest metal Zn at 2.92 Å", "moved_from_there_Å": 0.56, "initial-state_shift_in_r²SCAN_eV": 0.4, "of_which_the_change_from_the_perfect_film_eV": 0.62, "shift_with_the_hole_eV": {"r²SCAN": -0.33, "LAK": -0.45, "HSE06": -0.38}}, {"line": "Ga 2p of atom 28", "is": "a metal with a share of the trapped electrons", "neighbours": "O at 1.98, 1.99 and 2.02 Å; nearest metal Zn at 2.50 Å", "from_the_defect_Å": 1.62, "in_the_perfect_film": "O at 1.79, 1.86, 1.87 and 1.91 Å; nearest metal Ga at 2.97 Å", "moved_from_there_Å": 0.32, "s_electrons_gained_in_r²SCAN": 0.21, "initial-state_shift_in_r²SCAN_eV": -0.07, "of_which_the_change_from_the_perfect_film_eV": -0.65, "shift_with_the_hole_eV": {"r²SCAN": -0.56, "LAK": -0.53, "HSE06": -0.6}}], "other_atoms_within_4_Å": {"columns": "the atom (and its neighbours), its distance from the defect in Å, its initial-state shift in r²SCAN, and the change in that from the perfect film, in eV", "rows": ["In 2 (5 O and 1 H, was 6 O) 1.89 -0.17 -0.32", "Zn 69 (4 O, was 5 O) 2.32 0.39 0.47", "Ga 35 (4 O) 2.37 0.19 -0.08", "O 166 (Zn4) 2.37 -0.36 0.30", "O 144 (InGaZn) 2.38 -0.41 -0.42", "O 96 (In2Ga2) 2.46 -0.02 -0.42", "O 155 (InGa2) 2.48 -0.28 -0.35", "O 145 (InGaZn) 2.63 -0.15 0.29", "O 107 (In2Ga2) 2.89 0.40 -0.07", "O 88 (Ga3) 3.02 0.48 -0.56", "O 136 (Ga2Zn) 3.16 0.01 -0.22", "O 147 (GaZn3) 3.24 0.61 0.02", "O 142 (Ga3) 3.24 0.70 -0.04", "O 135 (Ga3) 3.29 -0.40 -0.07", "Ga 23 (5 O) 3.42 -0.02 -0.21", "Zn 52 (4 O) 3.49 -0.05 -0.05", "Ga 45 (4 O) 3.66 0.39 -0.03", "O 148 (Ga2Zn) 3.67 -0.01 -0.23", "Ga 40 (4 O) 3.74 0.22 -0.14", "Ga 31 (5 O) 3.84 0.16 -0.01", "Zn 48 (4 O) 3.88 -0.14 0.09", "O 137 (In3Zn) 3.88 0.04 -0.06", "O 82 (Ga2Zn2) 3.96 -0.01 0.08"]}, "initial-state_shifts_in_r²SCAN_of_the_cell's_95_O": {"mean_change_from_the_perfect_film_of_the_15_within_4_Å_eV": -0.16, "greatest_eV": {"here": 0.7, "at_the_same_sites_in_the_perfect_film": 1.03}, "number_over_+0.8_eV": {"here": 0, "at_the_same_sites_in_the_perfect_film": 2}}, "rough_addition_to_the_shifts_beside_the_defect_if_it_were_alone,_with_no_background_or_free_carriers,_as_a_point_charge_in_the_film's_calculated_static_permittivity_eV": -0.23, "mean_seconds_for_one_hole_on_16_vCPUs,_with_the_last_two_starting_from_r²SCAN's_orbitals": {"the start in PBEsol": 232, "r²SCAN": 377, "LAK": 365, "HSE06": 2342}, "run_times": ["r²SCAN ground state, with core levels and field gradients, in VASP, 2 runs (168 atoms): 504 to 828 s each on 16 vCPUs (AMD EPYC, Intel Xeon).", "single points with a core hole in r²SCAN, then LAK, then HSE06, in VASP, 3 runs (168 atoms): 2,725 to 3,688 s each on 16 vCPUs (AMD EPYC, Intel Xeon).", "LAK ground state, with core levels and field gradients, in VASP (168 atoms): 761 s on 16 vCPUs (Intel Xeon).", "HSE06 ground state, with core levels and field gradients, in VASP (168 atoms): 3,748 s on 16 vCPUs (AMD EPYC)."]}